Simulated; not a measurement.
{"formula": "WMoRhPt", "space_group": "Pmmm", "property": "orbital make-up of the electronic states", "method": {"name": "r²SCAN, with Löwdin's projections of the states", "program": "our DFT code", "known_error": "In our tests on 61 crystals, our DFT code and VASP agreed within 0.05 eV on a centre and 1 point on a share nine times in ten, but another choice of orbitals often changes a share by 10 to 60% of itself, and typically moves a centre by 0.1 eV, or by 0.3 for an early metal's d and 0.7 for a metal's p."}, "notes": ["Our DFT code projects the states on free atoms' orbitals, made orthogonal by Löwdin's method, and our own script averages over energy, so counts and shares are approximate.", "A shell's centre is the mean energy of the middle 80% of its filled states, over all its element's atoms, and its marks are the means around their 10% and 90% points. Its count includes its share of the bonds, so a formally empty shell has one too.", "Energies are from the Fermi level, and states are counted down to −12 eV, or −17 for W 5d and Mo 4d. A shell may have gaps between its marks, so its centre is a mean and needn't be a level. Weight in a distant band can pull a mark far out, and the centre too.", "Densities of states are of both spins, and are converged to about 5%, except beside narrow peaks and in dips. Those at the Fermi level are averaged over about 0.1 eV, so beside a steep edge they take in its tail.", "The rest of the states lies in shells that aren't named, such as most elements' outer s, or in no orbital, as between the atoms. Most metals' empty p shells aren't projected on, so their neighbours' counts and shares take in part of that weight.", "These states are calculated without spin–orbit coupling, which would split Pt 5d and W 5d."], "structure": {"cell": {"a": 3.839, "b": 3.843, "c": 4.03}, "sites": [["W", "1a", 0, 0, 0], ["Mo", "1f", 0.5, 0.5, 0], ["Rh", "1d", 0.5, 0, 0.5], ["Pt", "1g", 0, 0.5, 0.5]], "relaxed_in": "r²SCAN", "starting_structure": "a calculated one from the Alexandria database"}, "values": {"filled_shells": {"W 5d": {"electrons_per_atom": 4.8, "centre_eV": -3.21, "lower_mark_eV": -6.1, "upper_mark_eV": -0.8}, "Mo 4d": {"electrons_per_atom": 5.2, "centre_eV": -3.04, "lower_mark_eV": -6.1, "upper_mark_eV": -0.7}, "Rh 4d": {"electrons_per_atom": 8.2, "centre_eV": -3.41, "lower_mark_eV": -5.9, "upper_mark_eV": -1.4}, "Pt 5d": {"electrons_per_atom": 8.7, "centre_eV": -4.6, "lower_mark_eV": -6.3, "upper_mark_eV": -2.0}}, "states_at_the_fermi_level_per_eV_per_atom": 0.62, "mean_states_per_eV_per_atom_in_ranges_from_the_fermi_level": {"−1.5 to 0 eV": 0.69, "−0.3 to 0 eV": 0.54, "0 to 0.3 eV": 0.67, "0 to 1.5 eV": 0.87}, "shares_at_the_fermi_level_percent": {"Mo 4d": 40, "W 5d": 24, "Rh 4d": 17, "Pt 5d": 10, "the rest": 9}, "states_at_the_fermi_level_per_eV_per_atom_of_its_element": {"W 5d": 0.59, "Mo 4d": 0.98, "Rh 4d": 0.43, "Pt 5d": 0.25}}, "ground_state": {"method": "r²SCAN", "program": "our DFT code", "energy_above_hull_meV_per_atom": 41, "magnetic_order": "none"}, "notes_on_the_results": {"notes": ["Within 1.5 eV of the Fermi level the density of states, per eV and atom and averaged over about 0.1 eV, is highest (1.05) at +1.05 eV. Within 1.5 eV of the Fermi level it is lowest (0.43) at −0.35 eV."]}, "run_times": {"this_property": ["Our DFT code, r²SCAN single point with density of states (4 atoms, 9×9×9 k-mesh, 4,624-point k-mesh for the density of states): 35 s on 4 vCPUs (AMD EPYC)."]}}